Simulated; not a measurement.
{"material": "amorphous B₀.₇Si₀.₃O₁N₀.₄₃ on Si", "family": "amorphous insulators on silicon, germanium and other cubic channels", "design": {"channel": "Si", "host": "B", "guest": "Si", "share": 0.3, "nitrogen": 0.3}, "what": "one periodic stack of amorphous B₀.₇Si₀.₃O₁N₀.₄₃ and Si(001), with two interfaces", "formula": "B42N30O70Si106", "method": "A stack is periodic, with two abrupt interfaces on Si(001), and has no native oxide, interlayer, hydrogen or fixed charge. The insulator has just enough extra anions to take the electrons of the faces' cut bonds. The insulator was melted and quenched between the faces by the learned potential PET-MAD, with every mass set to 25 u, under restraints that keep the channel whole, its back bonds free of anions, the anions apart and the film unpolarised. Then r²SCAN relaxed it for up to about eight steps at one k-point, with the channel's inner planes held, and lined up the two sides by the potentials at their atoms. The insulator's edges are medians over 6 cells of the glass alone, which PET-MAD quenched and r²SCAN relaxed. They are from PBE0 with 1/ε∞ of exact exchange, in one snapshot of PET-MAD's zero-point and 300 K vibrations. The channel's edges are HSE06's at r²SCAN's lattice, with the valence edge raised as spin–orbit coupling raises r²SCAN's. The code is our DFT code, but for the channel's lattice and spin–orbit shift and the glass's ε∞, which are VASP's.", "check_against_measurements": {"summary": "This method failed its check, against internal photoemission from one group on 12 channels and photoemission from seven groups on silicon. Between channels, a change in the insulator's conduction edge over the channel's valence edge was 0.68 eV off (root mean square), where 0.5 was allowed and predicting no change gives 0.70. A change of insulator was 0.69 eV off for electrons, against 0.64, and 0.87 for holes, against 0.92. Without silica, both were about twice as far off as predicting no change. Against internal photoemission, the conduction edges of insulators other than silica lay 0.5 eV too low on silicon, on average, and 0.5 eV too high on germanium. Barriers for holes were 0.7 eV too high on average, and Al₂O₃'s and HfO₂'s on silicon 0.9 to 2.3 eV too high. Nine of the alloy channels weren't compared, SiGe among them. The channel's gap, which the barrier for electrons subtracts, is unchecked, as are the density, the permittivity and the bonds.", "properties": {}}, "caveats": ["The potential feels no long-range field, and it sets where the ions near the interface end up, and so the interface's dipole. Melting eight pairs again in r²SCAN moved their mean barriers by up to 0.7 eV, and the standard errors leave that out.", "A stack has a gap if r²SCAN gives it over 0.3 eV at its one k-point. The others are averaged in, and the mean is unsound if they are the majority.", "By our own rule, a cell is partly crystallised if its cations' strongest Bragg peak is over half a perfect crystal's. Glassy ones have 0.15 to 0.4 of it, and some lie between.", "The hybrid's gaps of these glasses can miss those of real films by about 2 eV either way. Silica's is 9.9 eV against a measured 8.9 (Afanas'ev and Stesmans, 2000)."], "this_stack": {"electron_barrier_ev": 2.051, "hole_barrier_ev": 4.703, "r2scan_gap_at_one_k_point_ev": 0.592}, "mean_of_all_stacks": {"electron_barrier_ev": 3.268, "hole_barrier_ev": 3.485, "percent_with_a_gap": 50.0}, "partly_crystallised": false, "strongest_bragg_peak_of_the_cations": 0.145, "mean_atom_of_the_channel_faces": {"bonds_to_insulator_anions": 2.0, "bonds_to_insulator_cations": 0.062, "bonds_along_the_face": 0.0, "share_with_under_four_bonds": 0.062}, "largest_force_left_ev_angstrom": 0.062, "quench_ps": 13.8, "structure_from_learned_potential": {"lattice_angstrom": [[10.88, 0.0, 0.0], [0.0, 10.88, 0.0], [0.0, 0.0, 31.905]], "sites_fractional": [["Si", 0.0443, 0.0002, 0.4334], ["Si", 0.2214, 0.2331, 0.4317], ["Si", 0.9714, 0.5026, 0.4243], ["Si", 0.2943, 0.7636, 0.4346], ["Si", 0.4929, 0.9823, 0.431], ["Si", 0.7769, 0.2671, 0.419], ["Si", 0.5124, 0.4798, 0.4196], ["Si", 0.7473, 0.793, 0.4306], ["Si", 0.1243, 0.3831, 0.3869], ["Si", 0.3765, 0.1301, 0.3904], ["Si", 0.1466, 0.8669, 0.3872], ["Si", 0.3859, 0.6254, 0.3852], ["Si", 0.6348, 0.366, 0.3763], ["Si", 0.8904, 0.1101, 0.3872], ["Si", 0.6188, 0.8828, 0.3814], ["Si", 0.8706, 0.6529, 0.3866], ["Si", 0.0022, 0.2501, 0.343], ["Si", 0.2563, 0.003, 0.3434], ["Si", 0.0075, 0.7576, 0.3427], ["Si", 0.2529, 0.5028, 0.3431], ["Si", 0.496, 0.2441, 0.3409], ["Si", 0.7548, 0.0028, 0.3418], ["Si", 0.5008, 0.75, 0.3403], ["Si", 0.7561, 0.5109, 0.3412], ["Si", 0.125, 0.125, 0.2984], ["Si", 0.375, 0.375, 0.2984], ["Si", 0.125, 0.625, 0.2984], ["Si", 0.375, 0.875, 0.2984], ["Si", 0.625, 0.125, 0.2984], ["Si", 0.875, 0.375, 0.2984], ["Si", 0.625, 0.625, 0.2984], ["Si", 0.875, 0.875, 0.2984], ["Si", 0.0, 0.0, 0.2557], ["Si", 0.25, 0.25, 0.2557], ["Si", 0.0, 0.5, 0.2557], ["Si", 0.25, 0.75, 0.2557], ["Si", 0.5, 0.0, 0.2557], ["Si", 0.75, 0.25, 0.2557], ["Si", 0.5, 0.5, 0.2557], ["Si", 0.75, 0.75, 0.2557], ["Si", 0.125, 0.375, 0.2131], ["Si", 0.375, 0.125, 0.2131], ["Si", 0.125, 0.875, 0.2131], ["Si", 0.375, 0.625, 0.2131], ["Si", 0.625, 0.375, 0.2131], ["Si", 0.875, 0.125, 0.2131], ["Si", 0.625, 0.875, 0.2131], ["Si", 0.875, 0.625, 0.2131], ["Si", 0.0, 0.25, 0.1705], ["Si", 0.25, 0.0, 0.1705], ["Si", 0.0, 0.75, 0.1705], ["Si", 0.25, 0.5, 0.1705], ["Si", 0.5, 0.25, 0.1705], ["Si", 0.75, 0.0, 0.1705], ["Si", 0.5, 0.75, 0.1705], ["Si", 0.75, 0.5, 0.1705], ["Si", 0.125, 0.125, 0.1279], ["Si", 0.375, 0.375, 0.1279], ["Si", 0.125, 0.625, 0.1279], ["Si", 0.375, 0.875, 0.1279], ["Si", 0.625, 0.125, 0.1279], ["Si", 0.875, 0.375, 0.1279], ["Si", 0.625, 0.625, 0.1279], ["Si", 0.875, 0.875, 0.1279], ["Si", 0.0029, 0.999, 0.0856], ["Si", 0.2498, 0.2465, 0.0845], ["Si", 0.0009, 0.4988, 0.0859], ["Si", 0.2543, 0.7434, 0.0869], ["Si", 0.5017, 0.9971, 0.0847], ["Si", 0.7481, 0.2521, 0.0851], ["Si", 0.5023, 0.4997, 0.0849], ["Si", 0.7443, 0.7516, 0.0852], ["Si", 0.1348, 0.3826, 0.042], ["Si", 0.3783, 0.1228, 0.0424], ["Si", 0.13, 0.8684, 0.0466], ["Si", 0.3727, 0.6186, 0.0427], ["Si", 0.6218, 0.3731, 0.0413], ["Si", 0.8732, 0.1202, 0.0431], ["Si", 0.6159, 0.8648, 0.0393], ["Si", 0.8655, 0.6184, 0.0465], ["Si", 0.9652, 0.2902, 0.0137], ["Si", 0.272, 0.9723, 0.0048], ["Si", 0.9923, 0.7462, 0.01], ["Si", 0.2831, 0.4751, 0.9946], ["Si", 0.4961, 0.2508, 0.9982], ["Si", 0.7155, 0.0256, 0.0037], ["Si", 0.4671, 0.7568, 0.9957], ["Si", 0.7609, 0.4854, 0.9998], ["O", 0.6727, 0.5114, 0.6854], ["O", 0.6916, 0.5801, 0.6076], ["N", 0.0918, 0.7075, 0.532], ["O", 0.6674, 0.2727, 0.7201], ["B", 0.4633, 0.6459, 0.9118], ["B", 0.4574, 0.8583, 0.6471], ["Si", 0.3785, 0.2559, 0.8447], ["N", 0.2964, 0.7399, 0.7236], ["B", 0.0951, 0.8487, 0.913], ["Si", 0.0184, 0.5598, 0.5259], ["O", 0.5009, 0.5276, 0.5794], ["Si", 0.0249, 0.2336, 0.7397], ["O", 0.6714, 0.7242, 0.8479], ["O", 0.6178, 0.1308, 0.9966], ["O", 0.974, 0.1315, 0.7058], ["B", 0.6368, 0.2472, 0.597], ["N", 0.6205, 0.0724, 0.8994], ["O", 0.3726, 0.5705, 0.7665], ["B", 0.9039, 0.882, 0.8777], ["N", 0.9395, 0.3187, 0.5986], ["O", 0.8976, 0.8572, 0.992], ["O", 0.0255, 0.9192, 0.4765], ["Si", 0.6048, 0.1419, 0.7061], ["B", 0.8815, 0.8965, 0.9528], ["Si", 0.1924, 0.0171, 0.7541], ["B", 0.7762, 0.7336, 0.7528], ["O", 0.9766, 0.057, 0.6062], ["B", 0.643, 0.3464, 0.7555], ["O", 0.0105, 0.7322, 0.7154], ["N", 0.979, 0.8645, 0.8402], ["B", 0.0512, 0.6814, 0.5772], ["N", 0.5449, 0.4352, 0.751], ["N", 0.1002, 0.9309, 0.7846], ["O", 0.7054, 0.5446, 0.9583], ["N", 0.2314, 0.5411, 0.9518], ["Si", 0.2721, 0.6745, 0.6075], ["O", 0.253, 0.368, 0.7639], ["O", 0.3737, 0.4442, 0.5153], ["O", 0.7938, 0.0934, 0.5154], ["N", 0.1589, 0.7351, 0.9137], ["Si", 0.1107, 0.0633, 0.5816], ["N", 0.1444, 0.9439, 0.5536], ["B", 0.391, 0.2532, 0.6747], ["O", 0.2571, 0.3241, 0.86], ["B", 0.908, 0.3931, 0.4782], ["O", 0.2717, 0.2061, 0.6792], ["N", 0.8764, 0.3779, 0.4349], ["O", 0.6835, 0.055, 0.675], ["O", 0.5745, 0.0131, 0.4739], ["N", 0.5659, 0.578, 0.8938], ["O", 0.5216, 0.0217, 0.8263], ["O", 0.1601, 0.9535, 0.8996], ["B", 0.218, 0.1028, 0.6641], ["O", 0.1215, 0.7002, 0.6112], ["O", 0.8558, 0.2598, 0.8395], ["B", 0.1504, 0.6386, 0.947], ["O", 0.4829, 0.799, 0.7826], ["O", 0.5226, 0.6457, 0.5103], ["Si", 0.043, 0.8731, 0.525], ["B", 0.7164, 0.7837, 0.8823], ["O", 0.4465, 0.5814, 0.6812], ["O", 0.4791, 0.1661, 0.6806], ["N", 0.9008, 0.2979, 0.5101], ["N", 0.5427, 0.5931, 0.812], ["O", 0.8677, 0.6549, 0.7657], ["O", 0.1275, 0.1216, 0.4448], ["B", 0.6128, 0.4885, 0.5931], ["B", 0.986, 0.6846, 0.7541], ["O", 0.3676, 0.6861, 0.8875], ["O", 0.5075, 0.243, 0.9454], ["B", 0.5668, 0.7052, 0.7865], ["O", 0.9063, 0.2637, 0.7677], ["O", 0.8178, 0.7097, 0.6629], ["N", 0.4997, 0.2103, 0.87], ["O", 0.3901, 0.8796, 0.4434], ["B", 0.9134, 0.4039, 0.6242], ["B", 0.6368, 0.63, 0.9329], ["O", 0.366, 0.8686, 0.9852], ["N", 0.5122, 0.6825, 0.9521], ["N", 0.7892, 0.9359, 0.6081], ["B", 0.7195, 0.9899, 0.9079], ["O", 0.0866, 0.4346, 0.5419], ["Si", 0.0097, 0.3066, 0.5522], ["B", 0.5472, 0.1834, 0.9128], ["B", 0.7966, 0.8995, 0.5637], ["Si", 0.4051, 0.8428, 0.7421], ["O", 0.5376, 0.9179, 0.6219], ["O", 0.2875, 0.5371, 0.6307], ["O", 0.6291, 0.1288, 0.5987], ["O", 0.7753, 0.9802, 0.9496], ["N", 0.343, 0.9808, 0.7601], ["O", 0.5686, 0.082, 0.7513], ["O", 0.3806, 0.3623, 0.9929], ["B", 0.2568, 0.2471, 0.7728], ["O", 0.6107, 0.5323, 0.4539], ["O", 0.223, 0.16, 0.905], ["O", 0.9846, 0.0895, 0.8282], ["B", 0.2286, 0.6956, 0.5201], ["B", 0.35, 0.3784, 0.48], ["Si", 0.4254, 0.5675, 0.5379], ["N", 0.4589, 0.8575, 0.6928], ["O", 0.8846, 0.4842, 0.6528], ["B", 0.4844, 0.5248, 0.7791], ["Si", 0.8966, 0.8032, 0.6918], ["N", 0.9615, 0.5173, 0.4799], ["O", 0.6589, 0.7031, 0.7582], ["O", 0.2024, 0.0739, 0.6248], ["B", 0.172, 0.2448, 0.8796], ["N", 0.6417, 0.3636, 0.5967], ["O", 0.0519, 0.6613, 0.9743], ["Si", 0.1015, 0.7931, 0.8141], ["N", 0.7721, 0.909, 0.8767], ["B", 0.1743, 0.4233, 0.7354], ["O", 0.7069, 0.3283, 0.7918], ["B", 0.0204, 0.0257, 0.6899], ["Si", 0.4533, 0.0698, 0.7829], ["B", 0.822, 0.2829, 0.799], ["O", 0.8707, 0.3801, 0.9889], ["N", 0.9613, 0.8748, 0.9183], ["N", 0.4231, 0.3792, 0.6707], ["N", 0.308, 0.6589, 0.5555], ["O", 0.682, 0.7272, 0.4709], ["B", 0.554, 0.0893, 0.8598], ["O", 0.0719, 0.3636, 0.7208], ["Si", 0.7082, 0.9816, 0.4948], ["B", 0.2538, 0.7267, 0.8811], ["N", 0.3688, 0.2026, 0.7961], ["B", 0.5936, 0.6192, 0.8525], ["O", 0.4173, 0.3885, 0.4441], ["O", 0.0741, 0.6753, 0.7847], ["O", 0.156, 0.0168, 0.6979], ["B", 0.3552, 0.7706, 0.6834], ["N", 0.9498, 0.9343, 0.6683], ["O", 0.7167, 0.7349, 0.9211], ["O", 0.2579, 0.2931, 0.4779], ["B", 0.9067, 0.9751, 0.6265], ["O", 0.1066, 0.1939, 0.5565], ["O", 0.1985, 0.5385, 0.7224], ["N", 0.3499, 0.7771, 0.6382], ["O", 0.7254, 0.2281, 0.4658], ["B", 0.192, 0.0495, 0.9241], ["N", 0.1558, 0.1684, 0.7631], ["O", 0.6932, 0.9042, 0.5387], ["O", 0.2232, 0.7634, 0.8406], ["B", 0.2903, 0.6137, 0.7378], ["B", 0.6035, 0.6339, 0.4786], ["O", 0.1998, 0.043, 0.9662], ["N", 0.2559, 0.6967, 0.4783], ["B", 0.3731, 0.4991, 0.6577], ["Si", 0.6584, 0.0039, 0.6267], ["O", 0.7899, 0.9175, 0.4573], ["B", 0.8082, 0.2072, 0.498], ["Si", 0.7643, 0.5751, 0.6514], ["O", 0.9056, 0.8604, 0.5471], ["O", 0.8059, 0.8386, 0.7309], ["B", 0.0138, 0.9734, 0.817], ["B", 0.9649, 0.1999, 0.8465], ["O", 0.0512, 0.2582, 0.8705], ["Si", 0.5353, 0.4679, 0.6979], ["O", 0.9515, 0.6054, 0.5719]]}, "structure_after_r2scan": {"lattice_angstrom": [[10.88, 0.0, 0.0], [0.0, 10.88, 0.0], [0.0, 0.0, 31.905]], "sites_fractional": [["Si", 0.0413, 0.9984, 0.4307], ["Si", 0.2181, 0.2301, 0.4304], ["Si", 0.9703, 0.498, 0.4222], ["Si", 0.2935, 0.7601, 0.4324], ["Si", 0.4906, 0.9789, 0.4282], ["Si", 0.7734, 0.2639, 0.4181], ["Si", 0.5098, 0.4781, 0.419], ["Si", 0.7407, 0.7874, 0.4272], ["Si", 0.1232, 0.3807, 0.386], ["Si", 0.3747, 0.1291, 0.3902], ["Si", 0.1458, 0.8649, 0.3864], ["Si", 0.3862, 0.6235, 0.3845], ["Si", 0.6326, 0.3649, 0.376], ["Si", 0.8874, 0.1071, 0.3871], ["Si", 0.6164, 0.8815, 0.3788], ["Si", 0.8698, 0.6506, 0.3861], ["Si", 0.0002, 0.2481, 0.3426], ["Si", 0.2557, 0.002, 0.3429], ["Si", 0.0066, 0.757, 0.342], ["Si", 0.2526, 0.5011, 0.3425], ["Si", 0.4941, 0.243, 0.3404], ["Si", 0.7543, 0.0022, 0.3408], ["Si", 0.4986, 0.7478, 0.3391], ["Si", 0.7549, 0.5095, 0.3409], ["Si", 0.125, 0.125, 0.2984], ["Si", 0.375, 0.375, 0.2984], ["Si", 0.125, 0.625, 0.2984], ["Si", 0.375, 0.875, 0.2984], ["Si", 0.625, 0.125, 0.2984], ["Si", 0.875, 0.375, 0.2984], ["Si", 0.625, 0.625, 0.2984], ["Si", 0.875, 0.875, 0.2984], ["Si", 0.0, 0.0, 0.2557], ["Si", 0.25, 0.25, 0.2557], ["Si", 0.0, 0.5, 0.2557], ["Si", 0.25, 0.75, 0.2557], ["Si", 0.5, 0.0, 0.2557], ["Si", 0.75, 0.25, 0.2557], ["Si", 0.5, 0.5, 0.2557], ["Si", 0.75, 0.75, 0.2557], ["Si", 0.125, 0.375, 0.2131], ["Si", 0.375, 0.125, 0.2131], ["Si", 0.125, 0.875, 0.2131], ["Si", 0.375, 0.625, 0.2131], ["Si", 0.625, 0.375, 0.2131], ["Si", 0.875, 0.125, 0.2131], ["Si", 0.625, 0.875, 0.2131], ["Si", 0.875, 0.625, 0.2131], ["Si", 0.0, 0.25, 0.1705], ["Si", 0.25, 0.0, 0.1705], ["Si", 0.0, 0.75, 0.1705], ["Si", 0.25, 0.5, 0.1705], ["Si", 0.5, 0.25, 0.1705], ["Si", 0.75, 0.0, 0.1705], ["Si", 0.5, 0.75, 0.1705], ["Si", 0.75, 0.5, 0.1705], ["Si", 0.125, 0.125, 0.1279], ["Si", 0.375, 0.375, 0.1279], ["Si", 0.125, 0.625, 0.1279], ["Si", 0.375, 0.875, 0.1279], ["Si", 0.625, 0.125, 0.1279], ["Si", 0.875, 0.375, 0.1279], ["Si", 0.625, 0.625, 0.1279], ["Si", 0.875, 0.875, 0.1279], ["Si", 0.0001, 0.0011, 0.085], ["Si", 0.2466, 0.2497, 0.084], ["Si", 0.9978, 0.5014, 0.0853], ["Si", 0.2512, 0.7459, 0.0864], ["Si", 0.4988, 0.0005, 0.084], ["Si", 0.7452, 0.2552, 0.0842], ["Si", 0.5007, 0.5021, 0.0846], ["Si", 0.7431, 0.7536, 0.085], ["Si", 0.1325, 0.3869, 0.0404], ["Si", 0.3746, 0.1271, 0.0409], ["Si", 0.1254, 0.87, 0.0453], ["Si", 0.3726, 0.6233, 0.0422], ["Si", 0.6186, 0.3767, 0.0396], ["Si", 0.8706, 0.1224, 0.0414], ["Si", 0.6147, 0.8678, 0.0387], ["Si", 0.8626, 0.6213, 0.0452], ["Si", 0.9574, 0.2987, 0.0141], ["Si", 0.2685, 0.974, 0.0042], ["Si", 0.9871, 0.7497, 0.0077], ["Si", 0.2815, 0.4855, 0.9938], ["Si", 0.4898, 0.2577, 0.9959], ["Si", 0.7082, 0.0312, 0.0035], ["Si", 0.4652, 0.7632, 0.9956], ["Si", 0.7562, 0.4909, 0.9979], ["O", 0.6641, 0.5162, 0.6802], ["O", 0.6936, 0.5643, 0.6016], ["N", 0.0901, 0.7029, 0.5291], ["O", 0.6561, 0.2774, 0.7134], ["B", 0.4514, 0.6509, 0.9123], ["B", 0.4508, 0.8555, 0.6466], ["Si", 0.3687, 0.2615, 0.8416], ["N", 0.2895, 0.7422, 0.7234], ["B", 0.0827, 0.8565, 0.9099], ["Si", 0.0188, 0.5537, 0.5238], ["O", 0.4926, 0.5164, 0.58], ["Si", 0.0208, 0.2322, 0.7327], ["O", 0.6223, 0.7377, 0.8445], ["O", 0.6114, 0.1338, 0.9925], ["O", 0.9755, 0.1302, 0.698], ["B", 0.6256, 0.2334, 0.592], ["N", 0.6123, 0.0778, 0.8962], ["O", 0.3666, 0.5699, 0.7631], ["B", 0.8903, 0.8829, 0.8736], ["N", 0.9347, 0.3074, 0.5955], ["O", 0.8915, 0.8581, 0.988], ["O", 0.0234, 0.9143, 0.4736], ["Si", 0.5964, 0.1448, 0.7], ["B", 0.8711, 0.8973, 0.9492], ["Si", 0.1866, 0.0162, 0.7513], ["B", 0.7736, 0.7345, 0.7514], ["O", 0.9736, 0.049, 0.6014], ["B", 0.637, 0.3496, 0.7496], ["O", 0.0087, 0.7286, 0.7119], ["N", 0.9654, 0.8646, 0.8357], ["B", 0.0459, 0.6797, 0.574], ["N", 0.5408, 0.44, 0.7464], ["N", 0.0911, 0.9318, 0.7812], ["O", 0.7018, 0.5512, 0.9559], ["N", 0.2343, 0.5582, 0.9511], ["Si", 0.2637, 0.6765, 0.6061], ["O", 0.2396, 0.3706, 0.7616], ["O", 0.3711, 0.4441, 0.5135], ["O", 0.7948, 0.0864, 0.5112], ["N", 0.1523, 0.7462, 0.9117], ["Si", 0.1094, 0.0567, 0.5782], ["N", 0.1445, 0.9377, 0.5502], ["B", 0.3847, 0.2536, 0.6697], ["O", 0.2422, 0.3208, 0.8565], ["B", 0.9084, 0.3871, 0.4761], ["O", 0.2676, 0.2024, 0.6756], ["N", 0.876, 0.3737, 0.4328], ["O", 0.6784, 0.0555, 0.6706], ["O", 0.5743, 0.0098, 0.4708], ["N", 0.5479, 0.574, 0.8937], ["O", 0.5221, 0.0336, 0.8215], ["O", 0.1436, 0.9644, 0.8967], ["B", 0.2159, 0.0977, 0.661], ["O", 0.1135, 0.7035, 0.6083], ["O", 0.8595, 0.2729, 0.8316], ["B", 0.1475, 0.6494, 0.9455], ["O", 0.4748, 0.8011, 0.7841], ["O", 0.5255, 0.6425, 0.5133], ["Si", 0.0413, 0.8681, 0.5218], ["B", 0.693, 0.7906, 0.8765], ["O", 0.4373, 0.5833, 0.6783], ["O", 0.4755, 0.1677, 0.6719], ["N", 0.9015, 0.2913, 0.5078], ["N", 0.5329, 0.5859, 0.8105], ["O", 0.866, 0.6532, 0.7623], ["O", 0.1232, 0.1195, 0.4437], ["B", 0.6074, 0.4751, 0.5899], ["B", 0.9839, 0.6832, 0.7509], ["O", 0.3621, 0.699, 0.886], ["O", 0.5016, 0.2514, 0.9427], ["B", 0.5698, 0.7178, 0.7957], ["O", 0.8989, 0.2631, 0.7587], ["O", 0.8235, 0.6995, 0.6557], ["N", 0.4884, 0.2149, 0.8674], ["O", 0.3885, 0.8767, 0.4412], ["B", 0.9085, 0.3899, 0.622], ["B", 0.6267, 0.6318, 0.9307], ["O", 0.3644, 0.8735, 0.9837], ["N", 0.5088, 0.6919, 0.9506], ["N", 0.7856, 0.931, 0.6046], ["B", 0.7094, 0.9922, 0.905], ["O", 0.0854, 0.4288, 0.5406], ["Si", 0.0089, 0.2999, 0.5498], ["B", 0.5386, 0.1887, 0.9105], ["B", 0.7949, 0.8935, 0.5602], ["Si", 0.4012, 0.8416, 0.7427], ["O", 0.5367, 0.9048, 0.621], ["O", 0.2749, 0.5392, 0.6293], ["O", 0.6165, 0.1143, 0.5932], ["O", 0.766, 0.9808, 0.9458], ["N", 0.3365, 0.9821, 0.759], ["O", 0.5551, 0.0896, 0.7452], ["O", 0.376, 0.3697, 0.9901], ["B", 0.2463, 0.2492, 0.7699], ["O", 0.6015, 0.5247, 0.4562], ["O", 0.2187, 0.165, 0.9058], ["O", 0.9636, 0.0889, 0.8209], ["B", 0.2283, 0.6936, 0.5182], ["B", 0.3443, 0.3787, 0.4784], ["Si", 0.4222, 0.5642, 0.5382], ["N", 0.4463, 0.8625, 0.692], ["O", 0.8764, 0.469, 0.6507], ["B", 0.4787, 0.5262, 0.7753], ["Si", 0.8953, 0.7942, 0.6863], ["N", 0.9633, 0.5112, 0.4777], ["O", 0.6621, 0.7215, 0.7663], ["O", 0.1987, 0.0664, 0.6221], ["B", 0.1631, 0.2399, 0.8782], ["N", 0.6345, 0.3495, 0.5922], ["O", 0.0434, 0.6665, 0.9708], ["Si", 0.0934, 0.796, 0.8118], ["N", 0.7574, 0.9114, 0.8719], ["B", 0.1668, 0.4245, 0.7312], ["O", 0.7043, 0.3304, 0.785], ["B", 0.0193, 0.0197, 0.685], ["Si", 0.4462, 0.0764, 0.7793], ["B", 0.8205, 0.2876, 0.7912], ["O", 0.8658, 0.3847, 0.9864], ["N", 0.9481, 0.8773, 0.9137], ["N", 0.414, 0.3805, 0.6672], ["N", 0.3047, 0.6576, 0.5547], ["O", 0.6663, 0.7262, 0.4665], ["B", 0.5479, 0.0974, 0.8565], ["O", 0.0697, 0.3621, 0.7141], ["Si", 0.7074, 0.9755, 0.4911], ["B", 0.2474, 0.7381, 0.88], ["N", 0.3599, 0.208, 0.7926], ["B", 0.5646, 0.6121, 0.8519], ["O", 0.4063, 0.3912, 0.4413], ["O", 0.0713, 0.6775, 0.7821], ["O", 0.1543, 0.0106, 0.695], ["B", 0.341, 0.7776, 0.6831], ["N", 0.9482, 0.9278, 0.664], ["O", 0.7063, 0.7323, 0.9131], ["O", 0.2538, 0.2914, 0.4767], ["B", 0.9032, 0.9698, 0.6225], ["O", 0.1076, 0.1888, 0.5542], ["O", 0.1918, 0.5405, 0.7191], ["N", 0.3397, 0.7797, 0.6377], ["O", 0.7207, 0.2303, 0.4653], ["B", 0.1844, 0.0528, 0.9231], ["N", 0.1488, 0.1685, 0.7583], ["O", 0.6931, 0.8975, 0.5348], ["O", 0.2151, 0.7715, 0.8388], ["B", 0.2825, 0.6153, 0.7358], ["B", 0.5965, 0.6306, 0.4789], ["O", 0.194, 0.0387, 0.9647], ["N", 0.2617, 0.6937, 0.4772], ["B", 0.3626, 0.5007, 0.6554], ["Si", 0.654, 0.9964, 0.6232], ["O", 0.7888, 0.9098, 0.4539], ["B", 0.8066, 0.2028, 0.4959], ["Si", 0.7624, 0.5669, 0.6459], ["O", 0.9052, 0.8534, 0.5448], ["O", 0.7978, 0.8281, 0.7234], ["B", 0.9997, 0.9729, 0.8124], ["B", 0.9573, 0.1988, 0.8407], ["O", 0.0423, 0.2392, 0.8688], ["Si", 0.5278, 0.4702, 0.6935], ["O", 0.9488, 0.6002, 0.569]]}, "definitions": "The barrier for holes is the channel's valence edge less the insulator's, and that for electrons is the insulator's conduction edge less the channel's. By our own rule, the glass's valence edge passes over one filled level for every 20 anions, which in oxides usually puts it 0.2 to 0.7 eV under the highest, and with nitrogen can put it further. Its conduction edge passes over up to as many empty levels that are spread over fewer than ten atoms.", "run_times": ["r²SCAN and HSE06 on the channel's crystal in our DFT code (8 atoms): 26 s on 16 vCPUs (Intel Xeon).", "melt, quench and vibrations of the glass with PET-MAD, 6 runs (129 atoms): 1,791 to 3,150 s each on 4 vCPUs (AMD EPYC, Intel Xeon).", "r²SCAN relaxation of the glass in our DFT code, 6 runs (129 atoms): 196 to 467 s each on 16 vCPUs (AMD EPYC, Intel Xeon).", "levels of the glass in our DFT code, once with HSE06 and twice with dielectric-dependent PBE0, 6 runs (129 atoms): 219 to 425 s each on 16 vCPUs (AMD EPYC, Intel Xeon).", "melt and quench of the insulator on the channel with PET-MAD, 10 runs (248 atoms): 648 to 3,205 s each on 16 vCPUs (AMD EPYC, Intel Xeon).", "r²SCAN relaxation of the stack in our DFT code, 10 runs (248 atoms): 106 to 314 s each on 16 vCPUs (AMD EPYC, Intel Xeon)."]}